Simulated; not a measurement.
{"formula": "SrTaO3", "space_group": "Pm-3m", "property": "Bader charges", "method": {"name": "r²SCAN, with Bader's analysis of the density", "program": "our DFT code", "known_error": "In our tests on over 100 crystals, our DFT code's and VASP's mean charges of an element differed by 0.01 e in the median, and by about 0.3 e at most, in perchlorates, where our DFT code's match a calculation with all the electrons."}, "notes": ["A Bader charge is not an oxidation state: in a salt it's usually smaller, and in an alloy it also counts how the atoms share the space.", "Our own script averages the atoms' charges, and gives any maximum of the density on a bond between two like atoms of a non-metal or metalloid to those atoms.", "Electrons between the atoms, as in an electride, count as an atom's unless the density has a maximum there.", "The values leave out spin–orbit coupling."], "structure": {"cell": {"a": 4.032}, "sites": [["Sr", "1a", 0, 0, 0], ["Ta", "1b", 0.5, 0.5, 0.5], ["O", "3c", 0, 0.5, 0.5]], "relaxed_in": "r²SCAN", "starting_structure": "a calculated one from the Materials Project"}, "values": {"mean_charges_e": {"Sr": 1.62, "Ta": 2.6, "O": -1.41}, "mean_basin_volumes_Å3": {"Sr": 16.5, "Ta": 9.8, "O": 13.1}}, "ground_state": {"method": "r²SCAN", "program": "our DFT code", "energy_above_hull_meV_per_atom": 74, "magnetic_order": "none"}, "run_times": {"this_property": ["Our DFT code, r²SCAN single point with Bader charges (5 atoms, 1,372 k-points): 6 s on 4 vCPUs (AMD EPYC)."]}}